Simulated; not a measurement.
{"formula": "Ca2La3Sn3", "space_group": "P6_3/mcm", "property": "magnetic ground state among collinear orders", "method": {"name": "r²SCAN", "program": "dft", "known_error": "On metals with no moment on V to Ni or in an f shell in our tests, it told rightly whether a magnet has a net moment or is an antiferromagnet in 4 of 7, gave moments to 7 of 18 that have no magnetic order, and made weak magnets' moments several times too large. Its competing phases and elements may have used any of our builds. Put on one zero, their energies agreed within 0.13 meV per atom in nine of ten, but about one magnetic run in fifty ended in another state."}, "notes": ["The moments are spins alone, and a site's is that within a sphere whose radius is about 0.4 of its atom's shortest bond.", "The values leave out spin–orbit coupling."], "caution": "Some of these results are doubtful; see the notes after them.", "structure": {"cell": {"a": 9.468, "c": 6.911}, "sites": [["Ca", "4d", "1/3", "2/3", 0], ["La", "6g", 0.2658, 0, 0.25], ["Sn", "6g", 0.6172, 0, 0.25]], "relaxed_in": "r²SCAN", "starting_structure": "a calculated one from the Alexandria database"}, "values": {"magnetic_order": "antiferromagnetic", "kind_of_order_is_decided_in_this_method": true, "net_moment_μB_per_formula_unit": 0.0, "site_moments_μB": {"La": [0.08, -0.08, 0.07, -0.07]}, "list_of_orders": [{"order": "the ground state's order (spins opposed in 2/3 of the La–La pairs at 5.62 Å, 4/9 at 6.10 Å and none at 6.91 Å)", "energy_meV_per_magnetic_atom": -4.7}, {"order": "spins opposed in 2/3 of the La–La pairs at 6.10 Å and all at 6.91 Å", "energy_meV_per_magnetic_atom": -4.6}, {"order": "spins opposed in none of the La–La pairs at 6.10 Å and all at 6.91 Å", "energy_meV_per_magnetic_atom": -0.2}, {"order": "parallel spins", "energy_meV_per_magnetic_atom": 0}]}, "ground_state": {"method": "r²SCAN", "program": "dft", "energy_above_hull_meV_per_atom": 0}, "notes_on_the_results": {"notes": ["By their coarse meshes of k-points, the list's energies can be several meV off.", "Spins are parallel out to 4.36 Å, and opposed in 2/3 of the La–La pairs at 5.62 Å and in 4/9 at 6.10 Å. Each spin is spread over several atoms or lies between them. The spin density's absolute value adds up to 0.92 μB per formula unit, and the moments within atomic spheres, without their signs, to 0.23. The state that counts as parallel spins has a net moment of 0.97 μB per formula unit. DFT often gives a metal weak moments that the real one lacks, so this one's may not be real.", "This is the lowest state found from 14 collinear starts. The list's distances and energies, per La, are from rougher runs with fewer k-points, on the structure relaxed from parallel spins. With the full k-points, and relaxed only where that promised a gain, this state lies 4.5 meV per La below parallel spins. Relaxing this order promised next to no gain, so its structure is the one to which the parallel start relaxed. Most of the moment lies outside the spheres of the atoms that count as magnetic, so these energies aren't couplings between those atoms' spins. The list leaves out the starts that lost their opposed spins, or that were compared only on other k-points."]}}